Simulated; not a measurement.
{"formula": "Ba6Sb2I3Cl", "space_group": "C2/m", "property": "plasma frequency and Fermi velocity", "method": {"name": "r²SCAN+rVV10", "program": "The DFT code and BoltzTraP2 26.3.1", "known_error": "In our tests on 28 metals, its plasma frequencies missed the measured ones by 13% in the median and were mostly too high, most of all in the magnets Fe and FeSn, at 1.7 and 2.6 times the measured."}, "notes": ["BoltzTraP2 interpolated the bands from 861 irreducible k-points. The sums over the Fermi surface are at 300 K, without spin–orbit coupling. The plasma frequency is Drude's, unscreened. All electrons are taken to have one mean free path λ, which isn't calculated. Correlations that make electrons heavier are left out."], "structure": {"cell": {"a": 21.497, "b": 4.954, "c": 9.735, "beta": 105.39}, "sites": [["Ba", "4i", 0.158, 0, 0.5883], ["Ba", "4i", 0.173, 0, 0.0673], ["Ba", "4i", 0.4982, 0, 0.2665], ["Sb", "4i", 0.339, 0, 0.1787], ["I", "2a", 0, 0, 0], ["I", "4i", 0.3305, 0, 0.6681], ["Cl", "2c", 0, 0, 0.5]], "relaxed_in": "r²SCAN+rVV10", "starting_structure": "a calculated one from the Alexandria database"}, "values": {"plasma_frequency_eV": 2.59, "rms_fermi_velocity_1e5_m_per_s": 5.22, "resistivity_times_mean_free_path_1e-16_ohm_m2": 40.0, "lowest_plasma_frequency_eV": 2.4, "highest_plasma_frequency_eV": 2.69, "resistivity_times_mean_free_path_along_best_axis_1e-16_ohm_m2": 37.5, "resistivity_times_mean_free_path_along_worst_axis_1e-16_ohm_m2": 43.5}, "ground_state": {"method": "r²SCAN+rVV10", "program": "dft", "energy_above_hull_meV_per_atom": 40, "magnetic_order": "none"}, "notes_on_the_results": {"notes": ["The plasma frequency is 2.69 eV at 5° from a, 2.68 at 5° from the normal to the ab plane and 2.40 along b, with a root mean square of 2.59. On their own k-mesh, these sums have 0.39 states per eV and atom at the Fermi level.", "The resistivity times λ is 37.5 × 10⁻¹⁶ Ω m² at 2° from c, 39.5 at 2° from the normal to the bc plane and 43.5 along b, with a harmonic mean of 40.0."]}, "run_times": {"this_property": ["r²SCAN+rVV10 single point with band energies, 7 runs (12 atoms, 96 k-points): from 14 s (bands at 128 k-points) to 2.2 min (bands at 861 k-points) on 16 vCPUs, summing to 7.0 min.", "BoltzTraP2, band interpolation and Boltzmann transport, 4 runs (12 atoms, 4 bands): from 2 s (50 irreducible k-points) to 4 s (861 irreducible k-points) on 4 vCPUs (Intel Xeon), summing to 10 s.", "Together these used 1.9 vCPU-hours."]}}